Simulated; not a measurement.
{"formula": "BiScV2O8", "space_group": "P-3m1", "property": "Seebeck coefficient against doping and temperature", "of": {"carriers": "holes"}, "method": {"name": "Boltzmann equation at a constant relaxation time, on HSE06's bands with spin–orbit coupling, as our own script fitted them to its levels and r²SCAN's", "program": "The DFT code and BoltzTraP2 26.3.1", "known_error": "In our only tests with gaps over 1 eV in r²SCAN, on three oxides and TiCoSb, whose gaps reach 2.2 eV, it fell short of all 14 measured coefficients, typically by a third."}, "notes": ["BoltzTraP2 interpolated the bands from 135 k-points that symmetry leaves distinct, and misses further points near the edges by about 1 meV.", "Each mass is that of one parabolic band with as many holes and the same conductivity or Seebeck coefficient.", "The values without an axis are for grains of all orientations side by side.", "While one sign of carrier conducts, the coefficient depends on how the relaxation time changes with energy, and not on its length. The second set of values has scattering in proportion to the density of states, which in doped crystals missed measurements by more, nearly always falling short, and sometimes had the wrong sign.", "Doping only moves the Fermi level in the static crystal's bands, which is crude at 10²¹ per cm³. Phonon drag and polarons are left out, and whether the crystal can be so doped or so heated isn't calculated.", "The remaining notes are on the crystal's structure and ground state.", "With spin–orbit coupling a gap in r²SCAN is usually too narrow, so it needn't be nearer the real one than the gap without."], "caution": "Some of these results are doubtful; see the notes after them.", "values": {"net_doping_per_cm3": [1e+18, 1e+19, 1e+20, 1e+21], "seebeck_coefficient_microvolt_per_K": {"300 K": [659, 462, 268, 99], "600 K": [739, 540, 343, 151], "900 K": [773, 574, 376, 178]}, "seebeck_coefficient_with_scattering_by_density_of_states_microvolt_per_K": {"300 K": [599, 402, 214, 89], "600 K": [718, 520, 326, 159], "900 K": [775, 576, 380, 193]}, "seebeck_coefficient_by_axis_microvolt_per_K": {"a": {"300 K": [625, 427, 232, 59], "600 K": [692, 494, 296, 105], "900 K": [731, 533, 335, 142]}, "c": {"300 K": [668, 471, 277, 105], "600 K": [747, 548, 351, 157], "900 K": [778, 580, 382, 182]}}, "conductivity_over_relaxation_time_1e18_per_ohm_m_s": {"300 K": [0.018, 0.17, 1.7, 16], "600 K": [0.016, 0.16, 1.6, 15], "900 K": [0.015, 0.15, 1.5, 15]}, "conductivity_over_relaxation_time_by_axis_1e18_per_ohm_m_s": {"a": {"300 K": [0.0055, 0.054, 0.51, 3.2], "600 K": [0.0036, 0.036, 0.34, 2.6], "900 K": [0.0027, 0.027, 0.27, 2.2]}, "c": {"300 K": [0.042, 0.42, 4.2, 41], "600 K": [0.041, 0.41, 4.1, 41], "900 K": [0.04, 0.4, 4.0, 40]}}, "fermi_level_below_the_valence_band_top_eV": {"300 K": [-0.13, -0.07, -0.01, 0.09], "600 K": [-0.32, -0.2, -0.08, 0.07], "900 K": [-0.53, -0.35, -0.17, 0.04]}, "conductivity_mass_in_electron_masses": {"300 K": [1.6, 1.6, 1.6, 1.8], "600 K": [1.8, 1.8, 1.8, 1.9], "900 K": [1.8, 1.8, 1.9, 1.9]}, "seebeck_mass_in_electron_masses": {"300 K": [3.6, 3.6, 3.7, 3.6], "600 K": [3.3, 3.3, 3.3, 3.1], "900 K": [2.9, 2.9, 2.9, 2.6]}, "highest_power_factor_over_relaxation_time_1e10_W_per_m_K2_s": {"300 K": 18, "600 K": 35, "900 K": 47}, "doping_at_that_power_factor_per_cm3": {"300 K": 5e+20, "600 K": 8e+20, "900 K": 1e+21}, "seebeck_coefficient_at_that_power_factor_microvolt_per_K": {"300 K": 148, "600 K": 170, "900 K": 178}, "gap_of_these_bands_eV": 3.37}, "structure": {"cell": {"a": 5.624, "c": 6.443}, "sites": [["Bi", "1a", 0, 0, 0], ["Sc", "1b", 0, 0, 0.5], ["V", "2d", "1/3", "2/3", 0.2072], ["O", "2d", "1/3", "2/3", 0.9558], ["O", "6i", 0.1615, 0.8385, 0.2845]], "relaxed_in": "r²SCAN", "starting_structure": "a calculated one from the Alexandria database"}, "ground_state": {"method": "r²SCAN", "program": "dft", "energy_above_hull_meV_per_atom": 84, "magnetic_order": "none"}, "notes_on_the_results": {"notes": ["The bands are r²SCAN's, corrected by a fit to HSE06's own levels at 51 k-points. Near the edges the fit misses a point that is left out of it by about 3 meV, on average.", "The bands have a gap of 3.37 eV, against a gap of 2.53 eV in r²SCAN with spin–orbit coupling.", "Within 0.3 eV of their top, the valence bands have maxima at H (2 valleys). Valleys with a barrier of under 15 meV between them count as one.", "The highest power factor is sought among the dopings of 10¹⁷ to 10²¹ per cm³ that give the coefficient the carriers' own sign, and leave the Fermi level within 0.5 eV of the gap. At 900 K it is still rising at one of those limits.", "The remaining notes are on the crystal's structure and ground state.", "Without spin–orbit coupling, a wide gap in r²SCAN of an oxide of Bi is typically within about 10% of the measured edge of absorption."]}, "run_times": {"this_property": ["r²SCAN+SOC single point with band energies, 4 runs (12 atoms, 4×4×4 k-mesh): from 8 s (bands at 6 k-points) to 26 s (bands at 129 k-points) on 16 vCPUs (Intel Xeon), summing to 52 s.", "Gaussian-process model of a hybrid's correction to the bands, 3 runs: 1 to 2 s each on 4 vCPUs (AMD EPYC), summing to 5 s.", "HSE06+SOC single point with band energies, 2 runs (12 atoms, 18 k-points, light settings): 1.8 min (bands at 20 k-points) and 2.2 min (bands at 25 k-points) on 16 vCPUs (Intel Xeon).", "BoltzTraP2, band interpolation and Boltzmann transport (12 atoms, 11 bands, 135 irreducible k-points): 4 s on 4 vCPUs (AMD EPYC).", "BoltzTraP2, band interpolation and search for valleys (12 atoms, 11 bands, 135 irreducible k-points): 2 s on 4 vCPUs (AMD EPYC).", "Together these used 79 vCPU-minutes."]}}